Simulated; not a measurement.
{"formula": "BaDyFe4O7", "space_group": "P1", "property": "relaxed structure and formation energy", "method": {"name": "r²SCAN+U (U = 2.5 eV on Fe)", "program": "our DFT code", "known_error": "On oxides and halides with a U in our tests, it missed measured formation enthalpies by 0.03 eV per atom and volumes by 1% on average. Its competing phases and elements may have used one too. Put on one zero, their energies agreed within 0.13 meV per atom in nine of ten, but about one magnetic run in fifty ended in another state."}, "notes": ["A learned potential took the relaxation's first steps, and DFT finished it. No distortion of lower symmetry was looked for, except any that an order of spins or orbitals brings, so the crystal may be unstable against one.", "The hull is built from a list of measured and predicted phases of these elements, in the same method. Most of those were relaxed by a learned potential and then loosely by DFT, which in a few left the potential's cell as it was.", "The energies of the metals with a U, and of O₂, F₂ and Cl₂, each have a shift that is fitted to measured formation enthalpies.", "A label such as Fe1 counts that element's sites, in the structure's order.", "The formation energy is relative to bcc Ba, hcp Dy (taken without spin, though weak 5d moments would lower that metal by about 20 meV per atom in r²SCAN with 4f frozen), Fe's fitted energy and O₂'s fitted energy.", "Dy is calculated as trivalent, with its 4f electrons held in the core, so their moment and levels are left out. Its PAW file is pslibrary's, regenerated with an added f projector that was set by agreement with VASP.", "Holding 4f in the core leaves false steps in formation energy from one lanthanide to the next. In our tests against measurement, and relative to La₂O₃, the sesquioxides in plain r²SCAN are bound too weakly by 0.4 eV for each Pr, 0.25 for Nd and 0.1 for Sm, and too strongly by up to 0.1 for Tb to Er and 0.2 for Tm. Gd's and Lu's, with 4f in the valence, are 0.15 and 0.2 too weak on that scale. The steps are smaller in alloys. The energy above the hull mostly cancels these steps. A frozen 4f shell overstates the lanthanides' contraction. In our r²SCAN tests against measured cells, insulators' volumes were typically 2% too large with Pr or Nd and 1 to 2% too small with Dy to Tm, against 0.5% too large with Y, La or Lu.", "In our tests on oxides, the gap in r²SCAN with a U missed measured ones by 0.5 eV on average, and was about as often too wide as too narrow.", "r²SCAN+U can choose the wrong magnetic order, or give one to a crystal that really has none.", "With a U, an order of the d orbitals can distort a crystal far more than it really does."], "caution": "Some of these results are doubtful; see the notes after them.", "values": {"formation_energy_eV_per_atom": -2.235, "energy_above_hull_meV_per_atom": 50, "band_gap_eV": 1.34, "gap_is_direct": false, "least_direct_gap_eV": 1.7, "density_g_per_cm3": 5.85, "volume_Å3_per_atom": 13.88, "magnetic_order_without_4f_moments": "ferrimagnetic", "kind_of_order_is_decided_in_this_method": false, "net_moment_without_4f_moments_μB_per_formula_unit": 1.0, "dimensions_of_bonding": 3, "is_polar": true, "nearest_neighbours_Å": {"Fe–O": 1.89, "Dy–O": 2.24, "Ba–O": 2.7}, "neighbours": {"Ba": "8 O at 2.70 to 3.36 Å [3 more O at 3.57 to 3.66 Å]", "Dy": "6 O at 2.24 to 2.31 Å [DyO₆ octahedron, angles 82 to 97°]", "Fe1": "4 O (1 at 1.89, 2 at 1.90 and 1 at 1.92 Å) [FeO₄ tetrahedron, angles 103 to 116°]", "Fe2": "4 O at 1.96 to 2.05 Å [FeO₄ tetrahedron, angles 103 to 122°]", "Fe3 and Fe4": "4 O at 1.92 to 2.07 Å and 1 Fe at 2.92 Å [FeO₄ tetrahedron, angles 98 to 132°]", "O1, O3, O4 and O7": "2 Fe at 1.89 to 2.05 Å (Fe–O–Fe 97 to 109°), 1 Dy at 2.25 to 2.30 Å and 1 Ba at 2.70 to 2.83 Å", "O2": "2 Fe at 1.90 and 2.07 Å (99° apart), 1 Dy at 2.31 Å and 2 Ba at 2.99 and 3.33 Å", "O5": "4 Fe at 1.92 to 2.07 Å", "O6": "2 Fe at 1.96 and 2.04 Å (104° apart), 1 Dy at 2.24 Å and 2 Ba at 2.81 and 3.36 Å"}, "shortest_distances_of_other_pairs_Å": {"Dy–Fe": 3.45, "Ba–Fe": 3.5, "Ba–Dy": 3.8}, "lowest_mixture_of_other_formulas": [{"formula": "BaFe2O4", "space_group": "Cmc2_1", "share_of_atoms": 0.538, "formation_energy_eV_per_atom": -2.172, "structure_is_from": "the Materials Project"}, {"formula": "DyFeO3", "space_group": "Pnma", "share_of_atoms": 0.385, "formation_energy_eV_per_atom": -2.902, "structure_is_from": "the Materials Project"}, {"formula": "Fe", "share_of_atoms": 0.077}], "energy_above_that_mixture_meV_per_atom": 50}, "structure": {"cell": {"a": 6.166, "b": 6.319, "c": 6.326, "alpha": 118.41, "beta": 118.28, "gamma": 91.64}, "sites": [["Ba", "1a", 0, 0, 0], ["Dy", "1a", 0.2619, 0.759, 0.4994], ["Fe", "1a", 0.1282, 0.3603, 0.7472], ["Fe", "1a", 0.6144, 0.8694, 0.2494], ["Fe", "1a", 0.6202, 0.3909, 0.7], ["Fe", "1a", 0.6507, 0.3621, 0.2404], ["O", "1a", 0.0023, 0.0027, 0.5671], ["O", "1a", 0.0175, 0.5271, 0.0004], ["O", "1a", 0.0407, 0.4389, 0.4701], ["O", "1a", 0.4431, 0.0303, 0.4478], ["O", "1a", 0.5023, 0.4904, 0.981], ["O", "1a", 0.5359, 0.9899, 0.9817], ["O", "1a", 0.5822, 0.5855, 0.53]], "relaxed_in": "r²SCAN+U (U = 2.5 eV on Fe)", "before_relaxation": {"source": "a calculated one from the Materials Project", "space_group": "I-4", "cell": {"a": 6.354, "c": 9.33}, "sites": [["Ba", "2a", 0, 0, 0], ["Dy", "2c", 0, 0.5, 0.25], ["Fe", "8g", 0.0286, 0.2593, 0.63], ["O", "2b", 0, 0, 0.5], ["O", "4f", 0, 0.5, 0.0047], ["O", "8g", 0.1994, 0.2017, 0.2265]]}}, "notes_on_the_results": {"notes": ["The crystal's relaxation began in space group I-4 with 13 atoms in the primitive cell, and didn't keep that symmetry.", "Through its 8 O, Ba shares edges with 4 Dy and 4 Fe, and corners with 4 Ba and 8 Fe. Through its 6 O, Dy shares edges with 4 Ba, and corners with 12 Fe. Through its 4 O, each Fe shares an edge with 1 Ba, and corners with 2 Ba, 3 Dy and 6 Fe (Fe–O–Fe 97 to 114°).", "Another structure of this formula, one from the Materials Project in space group P2_1, lies 5 meV per atom below the crystal. That structure has a formation energy of −2.241 eV per atom and 13.9 Å³ per atom, and is listed with 26 atoms in its primitive cell. On its own mesh of k-points, that structure's gap is 1.6 eV in r²SCAN+U (a full calculation may find another magnetic order, and a gap that differs by about 1 eV). The Materials Project or the COD lists a sample in that space group.", "The lowest calculated mixture of competing phases rests on the fitted energy of Fe, with which that metal's compounds are usually off by 0.1 eV for each of its atoms, and seldom by over 0.3. Alloys and other metal-rich compounds of Fe are left out in r²SCAN+U, and one of them might lower the mixture.", "The magnetic order is undecided, since the lowest states are too close to rank with confidence.", "Occupations of the d shells' natural orbitals, out of 1 for each spin, with U = 2.5 eV on Fe: Fe1, majority 1.00 × 2, 0.99 × 3 and minority 0.27, 0.22, 0.21, 0.12, 0.11; Fe4, majority 1.00, 0.99 × 2, 0.98, 0.97 and minority 0.97, 0.15, 0.09, 0.07, 0.06; Fe3, majority 1.00 × 2, 0.99 × 2, 0.98 and minority 0.93, 0.13, 0.12, 0.07, 0.06; Fe2, majority 1.00, 0.99 × 3, 0.98 and minority 0.98, 0.13, 0.09, 0.07, 0.05.", "The electrons with a U may settle in several states, and this is the lowest that a search found in this cell. The orbitals with a U have less symmetry than the starting structure, and the atoms were free to follow.", "The band gap runs from the top of the valence bands at the zone-boundary point k = (0, 0, 0.5) in the majority spin to the bottom of the conduction bands at a point near k = (−0.35, 0.13, 0.2) in the other. The least direct gap within one spin lies at a point near k = (0.14, 0, −0.14). Here k is in the reciprocal axes of the conventional cell."]}, "run_times": {"relaxation_and_ground_state": ["The learned potential PET-OMat, first guess at the structure, which DFT may not use (13 atoms): 9 s on 4 vCPUs (AMD EPYC).", "Our DFT code, r²SCAN+U single point, 6 runs (spin-polarised): from 54 s (13 atoms, 4×4×4 k-mesh) to 2.6 min (26 atoms, 24 k-points, light settings) on 4 vCPUs (AMD EPYC), summing to 9.4 min.", "Our DFT code, r²SCAN+U single point (26 atoms, 30 k-points, spin-polarised, light settings): 34 s on 16 vCPUs (AMD EPYC).", "Our DFT code, r²SCAN+U search for the lowest filling of the orbitals, 4 runs (spin-polarised, light settings): from 89 s (13 atoms, 16 k-points) to 4.1 min (13 atoms, 3×3×3 k-mesh) on 4 vCPUs (AMD EPYC), summing to 11 min.", "Our DFT code, r²SCAN+U single point, 15 runs: from 15 s (13 atoms, 48 k-points, light settings) to 51 s (26 atoms, 24 k-points, spin-polarised, light settings) on 4 vCPUs (AMD EPYC), summing to 8.2 min.", "Our DFT code, r²SCAN+U single point, 18 runs (spin-polarised): from 14 s (26 atoms, 18 k-points, light settings) to 1.7 min (26 atoms, 108 k-points) on 16 vCPUs (AMD EPYC), summing to 9.5 min.", "Our DFT code, r²SCAN+U relaxation, 10 runs (spin-polarised): from 14 s (13 atoms, 48 k-points, 4 steps) to 2.7 min (26 atoms, 32 k-points, 16 steps) on 16 vCPUs (AMD EPYC), summing to 14 min.", "Our DFT code, r²SCAN+U relaxation (13 atoms, 5×5×5 k-mesh, spin-polarised, 20 steps): 17 min on 16 vCPUs (AMD EPYC).", "Our DFT code, r²SCAN+U single point with band energies, 3 runs (13 atoms, 6×6×6 k-mesh, spin-polarised): from 33 s (bands at 15 k-points) to 52 s (bands at 59 k-points) on 16 vCPUs (AMD EPYC), summing to 2.1 min.", "Together these used 13 vCPU-hours."]}}